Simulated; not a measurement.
{"film": "amorphous ZrO₂", "gas": "H₂O", "method": "Plane-wave PAW DFT in VASP 6.6.1, at Γ, in fixed periodic cells with one neutral molecule or atom of the gas. The learned potential PET-MAD-S 1.6, with D3, proposed the sites and paths, and chose the optimiser's steps. Any structure here was then relaxed on r²SCAN+rVV10's own forces, with a cutoff of 400 eV and VASP's standard PAW datasets for most non-metals. Those settings also gave the vibrations, and leave multiple bonds such as N₂'s about 1% too long. Energies are single points at those structures, with more accurate datasets and a cutoff of 600 eV, in r²SCAN+rVV10, rev-vdW-DF2, PBE0-D3(BJ) and r²SCAN. The last lacks long-range dispersion, and any of them may prefer another site or path than the first's. Spin is assumed to be absent. Energies have no zero-point or thermal term, unless they say so.", "cells": "The film is modelled by 6 periodic cells, with no surface, which were chosen from 12 for a low energy and a wide gap. First the learned potential PET-MAD-S 1.6 quenched them from the melt at a median of about 70 K/ps, with springs to keep hot anions from pairing. r²SCAN, in an earlier build of our DFT code, then aged each by keeping whichever of over 100 local disturbances lowered it, and r²SCAN+rVV10 relaxed it to zero stress. This case tried 5 of them, with their atoms relaxed again in VASP.", "check_against_measurements": "This case has no verdict of its own. r²SCAN+rVV10's medians, with zero-point energy, were compared with measurements by marks that were set beforehand. Plain, melt-quenched amorphous SiO₂ passes, against silica glass. For He, Ne, H₂, O₂, Ar and N₂ the barriers to diffusion are off by 0.11 eV (14%) on average, and the permeabilities, at 200 to 1,000 °C, by a factor of 5. With Kr too, the permeabilities' activation energies are off by 0.16 eV (19%). Ar's barriers are too high, and O₂'s and N₂'s too low. SiO₂ of ordinary density that was built by bond switching is too open: its permeabilities are about 30 times too high, and their activation energies just miss their mark of 25%. A looser set of four barriers to diffusion, whose real films may differ from these cells, is off by 44%, and misses its mark of 35%. He's in amorphous ZrSiO₄ is within 1%, and water's is too low by under 10% in SiO₂ and by about a quarter in porous SiCOH, but H₂'s in hydrogenated carbon is six times too high. Against membranes that probably have pores or defects, with no mark, the activation energies of He and H₂ in SiC:H are six to eight times too high, and in the most methylated SiCOH, He's is about 20% too high and CO₂'s a third of the measured one. So a deposited film may pass a gas far more easily than these cells do.", "known_errors": "These are of the barrier to permeation in r²SCAN+rVV10, with percentages of the values' mean size. A case's cells scatter by 0.42 eV (37%) on average, as a standard deviation, so a median of five is itself rough. In cells of 22 films, nearly all of light elements, eight k-points or single points in a second code (our DFT code) each moved it by under 0.01 eV (under 1%) on average. Relaxing at the final settings moved it by 0.02 eV (1%), mostly through one cell that fell by a fifth. In the learned potential, eight copies of the cell with one molecule lowered it by 0.04 eV (3%) on average, and by up to 0.12 eV, in the 20 that converged. A harder search from another seed gave the same value, to 0.03 eV, in 24 of 28 cells, a lower one in two, a higher one in one, and no path in one. ", "film_alone": {"atoms_in_a_cell": {"O": 72, "Zr": 36}, "density_g_per_cm3": 5.53, "median_gap_at_Γ_eV": {"r²SCAN+rVV10": 4.04, "rev-vdW-DF2": 3.6, "PBE0-D3(BJ)": 5.9, "r²SCAN": 4.06}}, "definitions": "A cell's path is the lowest that was found on which the gas can go on without end, in any one direction, through the periodic film. A window is a narrow place between two voids, and a top is a maximum of the energy along a path. The barrier to permeation is the highest top's energy minus the free gas's, and is negative where the whole path lies below that. The barrier to diffusion is that top's energy minus the cell's lowest site's, for a gas that has come to equilibrium among the sites. The gas has to stay whole, with no new covalent bond, though it may bind to a metal's ion, and H₂O, NH₃, HF and H₂ to any cation. Nothing here includes pinholes, cracks, grain boundaries, pores wider than a cell or transport after a reaction, any of which can carry far more in a real film.", "cells_with_a_value": 0, "doubts": ["Some of these results are doubtful; see the notes after them."], "notes_on_the_results": {"doubts": ["The gas broke up or bonded to the film in 252 of the learned potential's 676 relaxations to a site. Those runs are left out. Many starts force it into tight places, so that share isn't a likelihood. Such a reaction could hold it more tightly, or carry it through in another form. A path also has to go round any hop in which it reacts, which can make the barrier far higher.", "There is no value in cells 1, 2, 3, 4 and 5. The learned potential found no endless path on which the gas that it was shown stays whole, so DFT had none to try."]}, "run_times": ["r²SCAN+rVV10 relaxation and vibrations of the free gas, in VASP (3 atoms): 507 s on 16 vCPUs (Intel Xeon).", "single points in r²SCAN+rVV10, then rev-vdW-DF2, then r²SCAN, then PBE0-D3(BJ), in VASP, 11 runs (3 to 111 atoms): 158 to 5,860 s each on 16 vCPUs (AMD EPYC, Intel Xeon).", "r²SCAN+rVV10 relaxation of the film alone, in VASP, 8 runs (108 atoms): 256 to 716 s each on 16 vCPUs (AMD EPYC, Intel Xeon).", "the search for sites and paths with the learned potential PET-MAD-S 1.6, 5 runs (111 atoms): 1,018 to 1,699 s each on 16 vCPUs (AMD EPYC, Intel Xeon).", "r²SCAN+rVV10 relaxation of the gas at a site, in VASP, 12 runs (111 atoms): 250 to 770 s each on 16 vCPUs (AMD EPYC, Intel Xeon).", "single points in r²SCAN+rVV10, in VASP, 5 runs (108 atoms): 339 to 598 s each on 16 vCPUs (AMD EPYC, Intel Xeon).", "r²SCAN+rVV10 vibrations of the gas in the held film, in VASP, 5 runs (111 atoms): 1,329 to 2,389 s each on 16 vCPUs (AMD EPYC)."]}